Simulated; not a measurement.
{"formula": "C8H6CdCl2N4", "space_group": "Cmcm", "property": "refractive index and optical absorption", "method": {"name": "r²SCAN+rVV10 by independent particles, moved to HSE06's gap, without excitons, local fields, phonons or spin–orbit coupling", "program": "dft", "known_error": "In our tests on 54 crystals with direct gaps over 1.2 eV, it missed the refractive index measured below the gap by 3% on average, while Abbe numbers were about a quarter too high, and absorption near the edge was often only half the measured."}, "notes": ["Local fields would lower the index and the absorption most for light polarised perpendicular to its layers. In our tests on four layered semiconductors, that index less the one within the layers was 0.2 to 0.6 too high, so a large birefringence may be half the real one, and a small one many times too small or of the wrong sign.", "The onsets share the error of HSE06's gap. In our tests on 150 semiconductors to which it gave 1 to 4 eV, HSE06 missed the measured gap by 0.3 eV on average, and was up to about 1 eV too narrow in ionic ones.", "The remaining notes are on the crystal's structure and ground state.", "The gap in r²SCAN+rVV10 is typically 20 to 30% too narrow, by our tests."], "values": {"refractive_index_at_long_wavelengths": 1.83, "electronic_permittivity": 3.35, "refractive_index_at_589_nm": 1.88, "refractive_index_at_589_nm_by_polarisation": {"along a": 2.05, "along b": 1.94, "along c": 1.62}, "birefringence_at_long_wavelengths": 0.377, "birefringence_at_589_nm": 0.433, "abbe_number": 21, "onset_of_direct_absorption_at_1_per_μm_eV": 3.57, "onset_above_band_gap_eV": 0.36, "onset_of_direct_absorption_at_10_per_μm_eV": 4.79, "direct_absorption_at_589_nm_per_μm": 0, "efficiency_of_an_ideal_solar_cell_0.5_μm_thick_by_direct_absorption_percent": 1.1}, "structure": {"cell": {"a": 11.688, "b": 11.552, "c": 7.421}, "sites": [["Cd", "4c", 0, 0.0103, 0.25], ["C", "8g", 0.063, 0.4893, 0.25], ["C", "8g", 0.1269, 0.3881, 0.25], ["C", "8g", 0.1262, 0.5929, 0.25], ["C", "8g", 0.2452, 0.3984, 0.25], ["N", "8g", 0.2015, 0, 0.25], ["N", "8g", 0.2394, 0.5982, 0.25], ["H", "8g", 0.0844, 0.6766, 0.25], ["H", "8g", 0.0894, 0.3025, 0.25], ["H", "8g", 0.2003, 0.8229, 0.25], ["Cl", "8f", 0, 0.161, 0.5091]], "relaxed_in": "r²SCAN+rVV10", "starting_structure": "a measured one from the Crystallography Open Database"}, "ground_state": {"method": "r²SCAN+rVV10", "program": "dft", "energy_above_hull_meV_per_atom": 308, "magnetic_order": "none"}, "notes_on_the_results": {"notes": ["Every transition is moved up by 1.11 eV, which makes the least direct gap 3.24 eV, as in HSE06. The band gap in HSE06 is 3.21 eV, and without phonons nothing is absorbed between the two.", "The transition across r²SCAN+rVV10's least direct gap, at Γ, is forbidden or nearly so: its Kane energy 2|p|²/m is under 0.01 eV. The first transition at that point whose mean Kane energy is 1 eV or more lies 1.66 eV higher.", "Direct absorption that is under 1 per μm, but can still matter in a thick piece, begins at the least direct gap of 3.24 eV.", "Some polarisation reaches 1 per μm at 3.38 eV, and at 3.95 eV all of them do, a spread of 0.57 eV. By axis, it is first reached at 3.95 eV along a, 3.56 eV along b and 3.38 eV along c. In between, the strongest absorption falls back to 1.1 per μm, at 3.47 eV.", "Up to 10 eV, the mean ε₂, smoothed, has 5 peaks, of which the lowest in energy and the most prominent are 6.6 at 5.0 eV, 2.5 at 5.7 eV, 4.2 at 6.8 eV and 2.5 at 8.3 eV."]}, "run_times": {"this_property": ["HSE06 single point with band energies (42 atoms, 3×3×3 k-mesh, bands at 5 k-points): 52 s on 16 vCPUs (AMD EPYC).", "r²SCAN+rVV10 single point with independent-particle optics, 2 runs (42 atoms, 32 k-points): 19 s (1 k-point for the optics, 57 empty bands) and 1.9 min (113 empty bands) on 16 vCPUs (AMD EPYC).", "Together these used 50 vCPU-minutes."]}}